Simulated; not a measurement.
{"formula": "Ta7Mo", "space_group": "Pmmm", "property": "plasma frequency and Fermi velocity", "method": {"name": "r²SCAN", "program": "The DFT code and BoltzTraP2 26.3.1", "known_error": "In our tests on 28 metals, its plasma frequencies missed the measured ones by 13% in the median and were mostly too high, most of all in the magnets Fe and FeSn, at 1.7 and 2.6 times the measured."}, "notes": ["BoltzTraP2 interpolated the bands from 1624 irreducible k-points. The sums over the Fermi surface are at 300 K, without spin–orbit coupling. The plasma frequency is Drude's, unscreened. All electrons are taken to have one mean free path λ, which isn't calculated. Correlations that make electrons heavier are left out."], "values": {"plasma_frequency_eV": 6.48, "rms_fermi_velocity_1e5_m_per_s": 5.28, "resistivity_times_mean_free_path_1e-16_ohm_m2": 6.61, "lowest_plasma_frequency_eV": 5.19, "highest_plasma_frequency_eV": 7.98, "resistivity_times_mean_free_path_along_best_axis_1e-16_ohm_m2": 4.32, "resistivity_times_mean_free_path_along_worst_axis_1e-16_ohm_m2": 10.4}, "structure": {"cell": {"a": 3.28, "b": 4.656, "c": 9.272}, "sites": [["Ta", "1a", 0, 0, 0], ["Ta", "1c", 0, 0, 0.5], ["Ta", "1f", 0.5, 0.5, 0], ["Ta", "2r", 0, 0.5, 0.2612], ["Ta", "2s", 0.5, 0, 0.2462], ["Mo", "1h", 0.5, 0.5, 0.5]], "relaxed_in": "r²SCAN", "starting_structure": "a calculated one from the Alexandria database"}, "ground_state": {"method": "r²SCAN", "program": "dft", "energy_above_hull_meV_per_atom": 18, "magnetic_order": "none"}, "notes_on_the_results": {"notes": ["The plasma frequency is 7.98 eV along a, 5.96 along b and 5.19 along c, with a root mean square of 6.48. On their own k-mesh, these sums have 1.02 states per eV and atom at the Fermi level.", "The resistivity times λ is 4.32 × 10⁻¹⁶ Ω m² along a, 7.93 along b and 10.4 along c, with a harmonic mean of 6.61."]}, "run_times": {"this_property": ["r²SCAN single point with band energies (8 atoms, 288 k-points, bands at 107 k-points): 29 s on 4 vCPUs (Intel Xeon).", "r²SCAN single point with band energies, 6 runs (8 atoms, 288 k-points): from 6 s (bands at 249 k-points) to 15 s (bands at 320 k-points) on 16 vCPUs, summing to 65 s.", "BoltzTraP2, band interpolation and Boltzmann transport, 4 runs (8 atoms, 11 bands): from 9 s (107 irreducible k-points) to 25 s (1,624 irreducible k-points) on 4 vCPUs (AMD EPYC), summing to 55 s.", "Together these used 23 vCPU-minutes."]}}